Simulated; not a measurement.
{"formula": "K4W2OCl10", "space_group": "I4/mmm", "property": "surface energy and band edges", "of": {"face": "(1 1 6)", "terminations": ["Cl (out of K2Cl2), with half a plane of Cl at 0.78 Å, 2 K (out of K2O) at 1.19 Å, half a plane of Cl at 1.67 Å, 2 Cl at 2.00 Å, W at 2.08 Å, K2Cl (out of K2Cl2) at 2.47 Å and W at 2.81 Å beneath it as cut", "Cl (out of K2Cl2), with half a plane of Cl at 0.78 Å, O (out of K2O) at 1.19 Å, half a plane of Cl at 1.67 Å, 2 Cl at 2.00 Å, W at 2.09 Å, K2Cl (out of K2Cl2) at 2.47 Å and W at 2.81 Å beneath it as cut"]}, "method": {"name": "r²SCAN+U+rVV10 (U = 3 eV on W) on a slab", "program": "dft"}, "notes": ["The cut isn't flat, but goes round some atoms.", "The cut breaks 18.4 K–Cl (3.18 to 3.54 Å), 1.2 K–O (3.54 Å) and 0.6 W–O (1.87 Å) bonds per nm², for the two new faces together.", "The slab's two sides differ, so its energy and stress are their means, and any pair of numbers is in the order of the terminations.", "With a U, the d or f electrons at a face may have several states, and no other was sought.", "The slab is bare and stoichiometric. A learned potential (PET-OMat) chose its cut.", "The values leave out spin–orbit coupling.", "The remaining notes are on the crystal's structure and ground state.", "The magnetic orders were compared without spin–orbit coupling, which is strong on W, and can change which is lowest.", "r²SCAN+U+rVV10 can choose the wrong magnetic order, or give one to a crystal that really has none."], "caution": "Some of these results are doubtful; see the notes after them.", "values": {"mean_surface_energy_J_per_m2": null, "ionisation_energy_eV": null, "electron_affinity_eV": null}, "structure": {"cell": {"a": 7.071, "c": 17.477}, "sites": [["K", "4c", 0, 0.5, 0], ["K", "4d", 0, 0.5, 0.25], ["W", "4e", 0, 0, 0.1072], ["O", "2a", 0, 0, 0], ["Cl", "4e", 0, 0, 0.2453], ["Cl", "16m", 0.2429, 0.2429, 0.1127]], "relaxed_in": "r²SCAN+U+rVV10 (U = 3 eV on W)", "starting_structure": "a measured one from the Crystallography Open Database", "slab": {"atoms": 136, "thickness_A": 20.1, "surface_cell": {"a": 10.0, "b": 17.36, "gamma": 90.0}}}, "ground_state": {"method": "r²SCAN+U+rVV10", "program": "dft", "energy_above_hull_meV_per_atom": 0, "magnetic_order": "antiferromagnetic"}, "notes_on_the_results": {"notes": ["As cut, the slab has an electric field inside, from a polar cut or from charge that passes between its sides, and it wasn't relaxed. Another termination of this face needn't have one. Such a field tilts a slab's levels, and makes its energy depend on its thickness. So its figures are unreliable, and none is given as a value.", "The remaining notes are on the crystal's structure and ground state.", "The ground state's band edges weren't searched for again with spin–orbit coupling, so its gap with that may be too wide.", "The gap in r²SCAN+U+rVV10 may be too narrow, but a U on Mo or W can also open a gap in a crystal that is really a metal."], "on_the_method": {"known_error": "None applies, since it gives no value."}}, "run_times": {"this_property": ["The learned potential PET-OMat, first guess at the structure, which DFT may not use (34 atoms): 11 s on 4 vCPUs (AMD EPYC).", "The learned potential PET-OMat, screening and relaxations of candidate slabs, 7 runs: from 9 s (at most 96 atoms) to 8.2 min (at most 200 atoms, 8 faces) on 16 vCPUs, summing to 22 min.", "r²SCAN+U+rVV10 relaxation in a fixed cell, 5 runs (spin-polarised): from 69 s (34 atoms, 16 k-points, 6 steps) to 11 min (68 atoms, 4 k-points, cell with vacuum, 22 steps) on 16 vCPUs (AMD EPYC), summing to 26 min.", "r²SCAN+U+rVV10 single point, 13 runs (spin-polarised): from 12 s (34 atoms, 16 k-points) to 13 min (136 atoms, 4 k-points, cell with vacuum) on 16 vCPUs, summing to 45 min.", "r²SCAN+U+rVV10 single point, 2 runs (spin-polarised, cell with vacuum): 22 min (136 atoms, 24 k-points) and 29 min (170 atoms, 16 k-points) on 32 vCPUs (AMD EPYC).", "r²SCAN+U+rVV10 single point, with its SCF unconverged, 2 runs (170 atoms, 4 k-points, spin-polarised, cell with vacuum): 31 min to 3.5 h each on 32 vCPUs.", "r²SCAN+U+rVV10 single point, out of memory (170 atoms, 4 k-points, spin-polarised, cell with vacuum): 30 s on 32 vCPUs (Intel Xeon).", "r²SCAN+U+rVV10 single point with band energies, 2 runs (spin-polarised): 11 s (34 atoms, 8 k-points, bands at 1 k-point) and 6.0 min (102 atoms, 4 k-points, bands at 14 k-points, cell with vacuum) on 16 vCPUs (AMD EPYC).", "HSE06 single point with band energies (34 atoms, 8 k-points, bands at 1 k-point, spin-polarised): 34 s on 32 vCPUs (AMD EPYC).", "PBEsol+U single point, 2 runs (34 atoms, 4 k-points, spin-polarised): 10 to 13 s each on 4 vCPUs (AMD EPYC).", "PBEsol+U search for the lowest filling of the orbitals (34 atoms, 4 k-points, spin-polarised, light settings): 5.6 min on 4 vCPUs (AMD EPYC).", "HSE06 single point, 2 runs (spin-polarised): 3.4 min (34 atoms, 8 k-points) and 32 min (68 atoms, 2 k-points, cell with vacuum) on 32 vCPUs (AMD EPYC).", "Together these used 203 vCPU-hours.", "These runs were for 5 cuts of its faces together."]}}